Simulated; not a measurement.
{"formula": "MgCuP", "space_group": "Pnma", "property": "Raman spectrum", "method": {"name": "harmonic modes at Γ, from force constants, Born charges and Raman tensors by perturbation theory in r²SCAN, with Placzek's formula for a powder's areas at 532 nm and 300 K, off resonance", "program": "The DFT code, with our own scripts for the modes, their symmetries and their areas", "known_error": "In our tests on 40 insulators, half of 110 measured Raman lines were met within 1.4%, and nine in ten within 7%."}, "notes": ["Strongest means of largest area. Widths aren't calculated, and a narrow line may stand taller.", "Only a few kinds of bond are examined in naming a mode's motion, so it may also stretch others."], "caution": "Some of these results are doubtful; see the notes after them.", "values": {"lines_allowed_by_symmetry": 18, "strongest_line_cm-1": null, "strongest_line_percent_of_area": null, "strongest_line_efficiency_1e-9_per_cm_per_sr": null, "total_efficiency_1e-9_per_cm_per_sr": null, "lines": [{"frequency_cm-1": 107, "symmetry": "Ag", "area_percent_of_strongest": null, "kinetic_energy_and_motion": "Cu 93%"}, {"frequency_cm-1": 109, "symmetry": "B2g", "area_percent_of_strongest": null, "kinetic_energy_and_motion": "Cu 96%"}, {"frequency_cm-1": 114, "symmetry": "B3g", "area_percent_of_strongest": null, "kinetic_energy_and_motion": "Cu 84%"}, {"frequency_cm-1": 115, "symmetry": "B1g", "area_percent_of_strongest": null, "kinetic_energy_and_motion": "Cu 93%"}, {"frequency_cm-1": 118, "symmetry": "Ag", "area_percent_of_strongest": null, "kinetic_energy_and_motion": "Cu 79%"}, {"frequency_cm-1": 138, "symmetry": "B2g", "area_percent_of_strongest": null, "kinetic_energy_and_motion": "Cu 96%"}, {"frequency_cm-1": 164, "symmetry": "B1g", "area_percent_of_strongest": null, "kinetic_energy_and_motion": "Mg 71%, P 27%"}, {"frequency_cm-1": 175, "symmetry": "Ag", "area_percent_of_strongest": null, "kinetic_energy_and_motion": "Mg 88%"}, {"frequency_cm-1": 204, "symmetry": "Ag", "area_percent_of_strongest": null, "kinetic_energy_and_motion": "P 47%, Mg 39%"}, {"frequency_cm-1": 218, "symmetry": "B3g", "area_percent_of_strongest": null, "kinetic_energy_and_motion": "Mg 98%"}, {"frequency_cm-1": 219, "symmetry": "B2g", "area_percent_of_strongest": null, "kinetic_energy_and_motion": "Mg 76%, P 21%"}, {"frequency_cm-1": 240, "symmetry": "B3g", "area_percent_of_strongest": null, "kinetic_energy_and_motion": "P 86%; stretches Cu–P"}, {"frequency_cm-1": 292, "symmetry": "B1g", "area_percent_of_strongest": null, "kinetic_energy_and_motion": "P 66%, Mg 29%; stretches Cu–P"}, {"frequency_cm-1": 301, "symmetry": "Ag", "area_percent_of_strongest": null, "kinetic_energy_and_motion": "P 86%; stretches Cu–P"}, {"frequency_cm-1": 303, "symmetry": "B2g", "area_percent_of_strongest": null, "kinetic_energy_and_motion": "Mg 87%"}, {"frequency_cm-1": 317, "symmetry": "Ag", "area_percent_of_strongest": null, "kinetic_energy_and_motion": "Mg 56%, P 43%"}, {"frequency_cm-1": 319, "symmetry": "B2g", "area_percent_of_strongest": null, "kinetic_energy_and_motion": "P 85%"}, {"frequency_cm-1": 335, "symmetry": "B2g", "area_percent_of_strongest": null, "kinetic_energy_and_motion": "P 81%, Mg 18%; stretches Cu–P"}], "optical_modes_by_where_symmetry_allows_them": {"Raman": "6Ag + 3B1g + 6B2g + 3B3g", "infrared": "5B1u + 2B2u + 5B3u", "neither Raman nor infrared": "3Au"}, "mean_electronic_permittivity": 13.34}, "structure": {"cell": {"a": 6.494, "b": 3.824, "c": 7.089}, "sites": [["Mg", "4c", 0.0311, 0.25, 0.1802], ["Cu", "4c", 0.1253, 0.25, 0.5615], ["P", "4c", 0.2537, 0.25, 0.8785]], "relaxed_in": "r²SCAN", "starting_structure": "a calculated one from the Materials Project"}, "ground_state": {"method": "r²SCAN", "program": "dft", "energy_above_hull_meV_per_atom": 0, "magnetic_order": "none"}, "notes_on_the_results": {"notes": ["In r²SCAN the crystal has almost no gap, so any laser would be in resonance. So the lines' areas are unsettled, and nothing that rests on them counts as a value.", "By the unsettled areas, the line of largest area, at 204 cm⁻¹ and of symmetry Ag, has an efficiency of 954 × 10⁻⁹ per cm and steradian, and 16% of the area of all the lines. Together, they have 5836 × 10⁻⁹ per cm and steradian.", "The line at 301 cm⁻¹ is 79% as strong as the strongest, so the calculation's error could make them change places.", "In the vibration at 204 cm⁻¹, with the largest move of an atom taken as 0.1 Å, the first-order changes of length include −0.04 to +0.09 Å for Cu–P (2.40 to 2.45 Å long, and changing most at 2.40) and −0.03 to +0.03 Å for Mg–P (2.58 to 2.75 Å long, and changing most at 2.75).", "With a least direct gap of only 1.09 eV in r²SCAN, the Raman strengths are rough, and in our test a gap of 1.2 eV gave ZnO the wrong strongest line. They grow fast as a gap narrows, so any error in the gap shows in them, and a laser of 2.33 eV that is near the real gap, or above it, gives other strengths, by resonance.", "A separate calculation of its harmonic spectrum, by frozen waves, found no imaginary mode at its own wavevectors.", "The remaining notes are on the crystal's structure and ground state.", "In r²SCAN, a gap as narrow as this crystal's is often half the real one, or less."]}, "run_times": {"this_property": ["r²SCAN DFPT Γ-point phonons, permittivity and Born charges with their ground state (12 atoms, 128 k-points, 432-point k-mesh for the density and further k-points of its own for the field's response): 1.9 min on 16 vCPUs (AMD EPYC).", "r²SCAN DFPT Raman tensors and χ⁽²⁾ with their ground state (12 atoms, 96 k-points, 1,440-point k-mesh for the density and further k-points of its own for the field's response): 14 min on 16 vCPUs (AMD EPYC).", "Together these used 4.3 vCPU-hours."]}}